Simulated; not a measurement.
{"formula": "NaB15", "space_group": "Imma", "property": "relaxed structure and ground state", "method": {"name": "optB88-vdW", "program": "VASP 6.6.1", "in_general": "The crystal is relaxed with density functional theory in VASP, a plane-wave PAW code, using optB88-vdW, a nonlocal van der Waals functional, with spin. DFT starts from a learned potential's guess (PET-MAD or PET-OMat) where that lies near the starting structure, and from the starting structure too where the guess goes far. A few collinear magnetic orders are tried wherever a moment survives, and the relaxation keeps the starting symmetry unless such an order lowers it. All this is at 0 K, for perfectly ordered crystals, without zero-point energy, spin–orbit coupling or a Hubbard U. VASP gives the energies, forces and stresses, and our own optimiser moves the atoms and the cell, with the stress corrected for the finite cutoff."}, "values": {"volume_Å3_per_atom": 7.93, "density_g_per_cm3": 2.42, "formation_energy_eV_per_atom": -0.083, "band_gap_eV": 0.0, "magnetic_order": "none"}, "structure": {"cell": {"a": 5.844, "b": 10.275, "c": 8.455}, "sites": [["Na", "4e", 0, 0.25, 0.1628], ["B", "4e", 0, 0.25, 0.7564], ["B", "8h", 0, 0.1032, 0.6507], ["B", "8h", 0, 0.1454, 0.8974], ["B", "8h", 0, 0.165, 0.4515], ["B", "16j", 0.1609, 0.0468, 0.3342], ["B", "16j", 0.2476, 0.0817, 0.5354]], "relaxed_in": "optB88-vdW", "starting_structure": "a calculated one from the Materials Project", "before_relaxation": {"space_group": "Imma", "cell": {"a": 5.837, "b": 10.263, "c": 8.427}, "sites": [["Na", "4e", 0, 0.25, 0.1617], ["B", "4e", 0, 0.25, 0.7557], ["B", "8h", 0, 0.1026, 0.6514], ["B", "8h", 0, 0.1452, 0.8965], ["B", "8h", 0, 0.1648, 0.4522], ["B", "16j", 0.1605, 0.0471, 0.3343], ["B", "16j", 0.2473, 0.0815, 0.5357]]}}, "notes_on_the_results": {"notes": ["Relaxed NaB₁₅: space group Imma, 32 atoms in the primitive cell, 7.93 Å³ per atom, 2.42 g/cm³", "Neighbours: Na has 16 B at 2.49 to 2.88 Å [4 more B at 3.20 Å]. B1 has 4 B (2 at 1.60 and 2 at 1.75 Å). B2 has 7 B (6 at 1.75 to 1.81 and 1 at 2.13 Å). B3 has 5 B (3 at 1.60 to 1.71 and 2 at 2.13 to 2.15 Å) and 1 Na at 2.49 Å. B4 has 6 B at 1.75 to 1.83 Å and 1 Na at 2.59 Å. B5 has 6 B at 1.76 to 1.88 Å and 2 Na at 2.71 and 2.88 Å. B6 has 6 B at 1.71 to 1.82 Å and 1 Na at 2.82 Å. The shortest Na–Na distance is 3.27 Å.", "Formation energy: −0.083 eV per atom, from bcc Na (space group Im-3m) and α-rhombohedral B (space group R-3m).", "Magnetism: no moments survive from a start with parallel spins.", "Band gap (optB88-vdW): none, as the valence and conduction bands overlap, by at least 0.06 eV. The density of states at the Fermi level, averaged over about 0.1 eV, is under 0.02 per eV per atom."]}, "run_times": {"this_calculation": ["The learned potential PET-MAD, first guess at the structure, which DFT may not use (32 atoms): 14 s on 4 vCPUs (Intel Xeon).", "VASP, optB88-vdW single point, 2 runs (32 atoms): 43 s (3×3×3 k-mesh, spin-polarised, light settings) and 48 s (75 k-points) on 32 vCPUs (AMD EPYC).", "The learned potential PET-OMat, finite-difference Hessian to precondition DFT's relaxation (32 atoms): 12 s on 4 vCPUs (AMD EPYC).", "VASP, optB88-vdW relaxation (32 atoms, 45 k-points, 5 steps): 2.9 min on 32 vCPUs (Intel Xeon).", "VASP, optB88-vdW single point with band energies (32 atoms, 75 k-points, bands at 409 k-points): 5.7 min on 32 vCPUs (Intel Xeon).", "Together these used 5.4 vCPU-hours."]}}